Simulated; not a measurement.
{"material": "amorphous SiO₂/largely crystalline HfO₂ with an oxide layer of 75% Sc and 25% C", "family": "dipole layers between amorphous silica and largely crystalline hafnia", "design": {"dopant": "Sc", "codopant": "C", "share": 25}, "added_cations_1e14_per_cm2": {"C": 1.81, "Sc": 5.44}, "method": "Learned potentials made this structure. NEP89 quenched the two films, and PET-MAD relaxed them, and then, with every mass set to 25 u, melted the middle of the stack at 5000 K, held it at 3200 K for 4.5 ps, cooled it to 1400 K in 9 ps and then to 100 K, and relaxed it. r²SCAN at 500 eV (PAW, Γ point, dipole correction) then relaxed it for up to 12 steps, towards 0.12 eV/Å. Atoms tagged 0 stayed where the potentials put them, and those tagged 2 moved as one body. The undoped stacks' and crystalline oxides' values were calculated beforehand in the DFT code, with the same PAW files. A threshold shift is the vacuum step of a blank, which is the same stack with a layer of HfO₂, less this stack's. In trials with C alone, no chain of bonds joined the silica to the hafnia in 12 of 16 cells. The shift of such a cell is that of two separate faces with the oxide between them, and not of a bonded gate stack. About half of the carbon was free CO₂.", "check_against_measurements": "This method missed its check: for six elements, differences between mean shifts were 0.32 V off, where 0.25 was allowed and predicting no change gives 0.44. That supports a large change's direction, and not its size. The other quantities are unchecked. No measured shift was compared for C. Measured with Sc alone, in other stacks: −0.05 V for a whole film of its oxide, with fixed charge taken out (Adachi et al., ECS Transactions 11(4), 157, 2007).", "limits": "There is no silicon channel, gate metal or fixed charge, and the layer was put at the interface by hand. The potentials have no explicit long-range electrostatics. PET-MAD's energies favour large dipoles more than r²SCAN's do, so it probably exaggerates differences between layers. The slab's free faces can set its gap. The melt's height is fixed by an assumed volume for each oxide, which the added thickness mostly repeats.", "note": "This is one small glass. Its step scatters from glass to glass by 0.6 to 1.2 V, depending on the layer, so only the mean of many is a prediction. A state's shares are as the DFT code divides it among the atoms, and another division would give other shares.", "zero_of_the_shifts": "The blank only adds HfO₂ to HfO₂, which should shift nothing, yet its vacuum step lies 0.26 ± 0.05 V from that of the stack with no layer, for an unknown cause. So the zero of these shifts is unsure by about that much, and those from the blank were mostly more negative than the measured ones. This layer's mean shift is negative from the blank and positive from the stack with no layer, so the calculation doesn't show which way it moves a threshold.", "threshold_shift_of_all_cells_V": {"mean": -0.112, "standard_error": 0.085, "cells": 128, "mean_from_the_stack_with_no_layer": 0.152}, "r2SCAN": {"vacuum_step_hafnia_less_silica_eV": 0.714, "slab_gap_eV": 3.173, "highest_filled_state_shares": {"O": 0.95, "Si": 0.0, "Hf": 0.05, "Sc": 0.0, "C": 0.0}, "lowest_empty_state_shares": {"O": 0.2, "Si": 0.02, "Hf": 0.02, "Sc": 0.76, "C": 0.0}, "threshold_shift_V": -1.488, "largest_force_left_eV_per_angstrom": 0.09, "dopants": {"C": {"effective_coordination_number": 2.46, "oxygen_bond_angstrom": 1.223, "share_of_its_oxygens_on_Si": 0.0, "share_of_its_oxygens_on_Hf": 0.4}, "Sc": {"effective_coordination_number": 4.57, "oxygen_bond_angstrom": 2.072, "share_of_its_oxygens_on_Si": 0.3, "share_of_its_oxygens_on_Hf": 0.7}}, "Si_O_Si_bridges": 43, "oxygens_on_one_Si": 10, "O_O_bonds": 0}, "structure_from_the_learned_potentials": {"cell_angstrom": [10.5, 10.5, 29.0], "elements": "O O O O O O Si O O O O Si O Si O O O O O O Si Si O O O Si O O Si Si O O Si O O O Si Si O O O Si O Si O Si O O O O O Si Si Si O O Si Si O Si O Si O Si O O O Si O O O Si O O O Hf O O O Hf Hf Hf O O O Hf Hf O O O O O O O O O O O Hf O O Hf O Hf O Hf O O Hf Hf O O Hf O O Hf Hf Hf O O O O O Hf Hf Hf O O O O O O Hf O O O Hf Hf O O Hf Hf O O Sc O O O O O Sc C Sc O O O Sc O O O Sc C O O Sc", "tags": "100011010110110101000100011010111101001101001011100110001101101100100010121122221211212212122221111112212112212121122112222121111212211211122212111111111111111111111", "positions_angstrom": [[10.208, 3.081, 11.579], [0.661, 9.747, 8.164], [6.392, 0.08, 5.899], [7.056, 6.276, 7.789], [1.533, 9.635, 10.745], [6.649, 4.265, 9.595], [3.548, 4.322, 8.41], [0.79, 1.34, 9.84], [1.014, 5.761, 5.541], [2.885, 7.59, 11.478], [5.402, 7.34, 12.428], [2.032, 4.522, 5.84], [3.596, 5.213, 12.902], [6.4, 9.268, 9.943], [0.21, 8.219, 6.046], [8.824, 2.162, 9.467], [8.786, 9.761, 6.888], [3.651, 5.163, 9.858], [6.623, 9.384, 8.313], [3.448, 2.837, 9.058], [7.683, 5.137, 8.719], [4.245, 8.396, 11.919], [4.848, 4.446, 7.441], [6.923, 8.059, 5.963], [3.56, 4.6, 5.188], [10.315, 6.192, 9.511], [5.019, 3.72, 11.607], [0.083, 6.417, 7.952], [1.495, 10.448, 9.376], [8.781, 2.547, 7.913], [7.214, 7.997, 10.681], [2.245, 3.644, 11.557], [1.362, 8.18, 11.393], [3.872, 9.368, 13.178], [0.452, 0.403, 5.785], [8.906, 0.527, 18.271], [10.4, 6.648, 6.342], [6.131, 1.59, 6.466], [0.648, 4.945, 10.089], [7.955, 7.329, 13.25], [1.228, 3.154, 5.391], [0.753, 4.298, 11.574], [7.602, 1.926, 7.025], [0.953, 1.858, 6.352], [0.309, 7.435, 10.402], [5.069, 4.354, 5.834], [8.737, 5.869, 9.735], [4.891, 9.076, 10.563], [7.3, 2.628, 11.666], [2.431, 1.623, 6.961], [10.278, 2.245, 7.406], [9.953, 1.825, 10.597], [7.583, 0.997, 11.637], [3.51, 1.493, 8.153], [5.62, 2.829, 5.514], [5.017, 1.381, 7.62], [6.938, 7.032, 11.994], [6.558, 3.968, 11.173], [8.871, 6.285, 5.856], [3.604, 4.53, 11.406], [9.189, 0.744, 11.525], [7.275, 6.494, 6.197], [7.005, 5.363, 11.923], [0.195, 8.161, 16.173], [2.263, 4.556, 7.452], [8.531, 4.134, 7.781], [6.884, 0.244, 10.394], [10.399, 9.663, 6.718], [6.222, 5.468, 5.442], [3.064, 0.186, 8.963], [0.709, 8.234, 12.854], [7.186, 9.444, 6.778], [9.284, 5.746, 17.936], [4.02, 10.258, 23.8], [5.674, 9.308, 19.121], [9.49, 7.198, 19.276], [9.256, 2.612, 21.798], [7.516, 7.818, 23.754], [7.522, 10.261, 23.803], [5.767, 3.86, 23.382], [5.668, 2.514, 19.558], [7.519, 1.201, 22.277], [9.778, 2.96, 17.56], [7.33, 1.338, 20.2], [4.017, 2.566, 23.749], [8.63, 10.301, 16.533], [4.022, 6.446, 22.276], [9.269, 0.082, 21.989], [0.603, 6.48, 20.096], [4.016, 5.009, 23.808], [7.33, 8.754, 16.989], [2.262, 2.606, 21.797], [0.522, 5.005, 23.812], [9.264, 7.86, 21.797], [5.771, 0.083, 21.985], [0.474, 1.457, 20.105], [4.021, 1.354, 20.178], [9.301, 1.684, 15.784], [2.303, 2.288, 19.586], [1.078, 3.974, 19.17], [7.572, 3.581, 19.192], [5.772, 9.111, 23.375], [5.765, 2.609, 21.794], [0.533, 4.744, 17.341], [7.517, 5.01, 23.812], [5.551, 9.834, 17.242], [6.059, 5.907, 15.348], [0.512, 2.563, 23.753], [9.266, 3.86, 23.387], [5.774, 7.498, 19.663], [5.771, 5.33, 21.992], [1.004, 4.093, 15.613], [7.519, 6.449, 22.282], [4.016, 6.64, 20.148], [3.744, 4.374, 15.572], [2.273, 9.108, 23.375], [0.523, 6.443, 22.28], [3.342, 8.844, 15.212], [2.33, 5.802, 17.707], [2.278, 7.855, 21.79], [7.512, 2.567, 23.755], [4.026, 7.816, 23.748], [9.27, 5.333, 22.0], [2.472, 5.436, 19.684], [4.019, 1.197, 22.275], [4.276, 2.45, 16.593], [9.381, 8.686, 15.272], [7.655, 6.827, 20.063], [3.7, 3.877, 19.781], [0.527, 7.814, 23.747], [6.883, 0.519, 15.874], [2.27, 5.328, 21.99], [9.27, 9.112, 23.38], [5.285, 2.507, 14.633], [5.627, 8.97, 14.961], [0.52, 10.255, 23.806], [9.065, 2.079, 19.522], [5.622, 0.518, 14.319], [5.403, 3.741, 17.683], [2.267, 0.08, 21.986], [0.518, 1.195, 22.279], [2.268, 3.859, 23.382], [4.089, 0.354, 15.792], [5.772, 7.858, 21.79], [9.977, 7.045, 13.644], [5.892, 6.351, 18.009], [1.715, 1.161, 13.025], [0.535, 5.34, 12.824], [4.166, 8.314, 16.994], [1.466, 9.082, 15.847], [4.26, 6.166, 16.732], [2.806, 1.254, 12.671], [7.171, 4.77, 17.692], [7.018, 0.337, 12.968], [0.352, 6.643, 15.522], [5.387, 1.276, 17.938], [5.125, 4.511, 14.172], [10.185, 8.336, 17.717], [2.648, 2.23, 17.626], [8.165, 3.58, 16.158], [2.075, 5.291, 14.503], [9.054, 2.732, 16.453], [3.19, 6.889, 15.047], [3.928, 1.355, 12.363], [7.019, 7.679, 15.235]]}, "structure_after_r2SCAN": {"cell_angstrom": [10.5, 10.5, 29.0], "elements": "O O O O O O Si O O O O Si O Si O O O O O O Si Si O O O Si O O Si Si O O Si O O O Si Si O O O Si O Si O Si O O O O O Si Si Si O O Si Si O Si O Si O Si O O O Si O O O Si O O O Hf O O O Hf Hf Hf O O O Hf Hf O O O O O O O O O O O Hf O O Hf O Hf O Hf O O Hf Hf O O Hf O O Hf Hf Hf O O O O O Hf Hf Hf O O O O O O Hf O O O Hf Hf O O Hf Hf O O Sc O O O O O Sc C Sc O O O Sc O O O Sc C O O Sc", "tags": "100011010110110101000100011010111101001101001011100110001101101100100010121122221211212212122221111112212112212121122112222121111212211211122212111111111111111111111", "positions_angstrom": [[10.172, 3.068, 11.552], [0.661, 9.747, 8.164], [6.392, 0.08, 5.899], [7.056, 6.276, 7.789], [1.5, 9.611, 10.727], [6.636, 4.234, 9.546], [3.548, 4.322, 8.41], [0.793, 1.337, 9.839], [1.014, 5.761, 5.541], [2.854, 7.525, 11.306], [5.342, 7.298, 12.332], [2.032, 4.522, 5.84], [3.591, 5.225, 12.769], [6.383, 9.235, 9.923], [0.21, 8.219, 6.046], [8.818, 2.134, 9.452], [8.786, 9.761, 6.888], [3.634, 5.172, 9.823], [6.623, 9.384, 8.313], [3.448, 2.837, 9.058], [7.683, 5.137, 8.719], [4.188, 8.338, 11.806], [4.848, 4.446, 7.441], [6.923, 8.059, 5.963], [3.56, 4.6, 5.188], [10.3, 6.171, 9.505], [4.957, 3.608, 11.491], [0.083, 6.417, 7.952], [1.496, 10.445, 9.379], [8.781, 2.547, 7.913], [7.176, 7.938, 10.616], [2.208, 3.603, 11.507], [1.351, 8.147, 11.361], [3.76, 9.31, 13.021], [0.452, 0.403, 5.785], [8.757, 0.541, 18.008], [10.4, 6.648, 6.342], [6.131, 1.59, 6.466], [0.636, 4.905, 10.019], [7.891, 7.266, 13.156], [1.228, 3.154, 5.391], [0.724, 4.277, 11.516], [7.602, 1.926, 7.025], [0.953, 1.858, 6.352], [0.244, 7.411, 10.418], [5.069, 4.354, 5.834], [8.724, 5.851, 9.747], [4.86, 9.047, 10.478], [7.266, 2.572, 11.619], [2.431, 1.623, 6.961], [10.278, 2.245, 7.406], [9.942, 1.801, 10.588], [7.577, 0.945, 11.607], [3.51, 1.493, 8.153], [5.62, 2.829, 5.514], [5.017, 1.381, 7.62], [6.871, 6.97, 11.923], [6.501, 3.892, 11.115], [8.871, 6.285, 5.856], [3.572, 4.478, 11.338], [9.186, 0.707, 11.5], [7.275, 6.494, 6.197], [6.897, 5.297, 11.87], [0.125, 8.155, 16.034], [2.263, 4.556, 7.452], [8.531, 4.134, 7.781], [6.882, 0.207, 10.355], [10.399, 9.663, 6.718], [6.222, 5.468, 5.442], [3.064, 0.186, 8.963], [0.764, 8.194, 12.842], [7.186, 9.444, 6.778], [9.062, 5.785, 17.641], [3.821, 10.246, 23.484], [5.644, 9.34, 18.934], [9.266, 7.208, 19.039], [9.057, 2.599, 21.483], [7.317, 7.806, 23.439], [7.323, 10.248, 23.487], [5.568, 3.847, 23.067], [5.485, 2.556, 19.292], [7.32, 1.188, 21.962], [9.576, 2.988, 17.26], [7.152, 1.364, 19.89], [3.818, 2.553, 23.434], [8.571, 10.296, 16.297], [3.823, 6.433, 21.961], [9.07, 0.069, 21.673], [0.379, 6.443, 19.783], [3.818, 4.996, 23.492], [7.269, 8.761, 16.794], [2.063, 2.593, 21.482], [0.323, 4.993, 23.496], [9.065, 7.847, 21.481], [5.572, 0.07, 21.67], [0.283, 1.452, 19.804], [3.833, 1.346, 19.862], [9.166, 1.678, 15.492], [2.109, 2.254, 19.286], [0.885, 3.957, 18.857], [7.394, 3.612, 18.903], [5.573, 9.098, 23.059], [5.566, 2.596, 21.479], [0.334, 4.771, 17.057], [7.318, 4.998, 23.496], [5.474, 9.854, 17.084], [6.01, 5.83, 15.174], [0.313, 2.551, 23.437], [9.067, 3.848, 23.071], [5.587, 7.499, 19.385], [5.572, 5.317, 21.677], [0.868, 4.072, 15.364], [7.32, 6.436, 21.967], [3.826, 6.619, 19.802], [3.634, 4.345, 15.343], [2.074, 9.095, 23.059], [0.324, 6.43, 21.964], [3.258, 8.83, 15.076], [2.178, 5.771, 17.425], [2.079, 7.842, 21.475], [7.313, 2.555, 23.439], [3.827, 7.804, 23.432], [9.071, 5.321, 21.684], [2.267, 5.408, 19.413], [3.82, 1.184, 21.959], [4.115, 2.453, 16.356], [9.343, 8.632, 15.059], [7.438, 6.782, 19.79], [3.502, 3.864, 19.501], [0.328, 7.801, 23.431], [6.79, 0.509, 15.716], [2.072, 5.315, 21.674], [9.071, 9.1, 23.064], [5.233, 2.491, 14.454], [5.534, 8.944, 14.8], [0.321, 10.242, 23.49], [8.883, 2.119, 19.244], [5.545, 0.505, 14.184], [5.205, 3.805, 17.433], [2.068, 0.067, 21.67], [0.319, 1.183, 21.964], [2.069, 3.847, 23.067], [3.973, 0.351, 15.558], [5.573, 7.846, 21.475], [9.917, 7.055, 13.556], [5.808, 6.398, 17.706], [1.537, 1.054, 13.088], [0.499, 5.358, 12.708], [4.079, 8.333, 16.851], [1.387, 9.081, 15.722], [4.13, 6.103, 16.579], [2.626, 1.185, 12.732], [7.038, 4.789, 17.387], [7.002, 0.238, 12.898], [0.288, 6.618, 15.422], [5.243, 1.314, 17.675], [5.105, 4.473, 14.021], [10.051, 8.377, 17.534], [2.476, 2.186, 17.337], [8.008, 3.577, 15.804], [2.026, 5.281, 14.36], [8.892, 2.736, 16.136], [3.13, 6.88, 14.896], [3.736, 1.342, 12.404], [6.906, 7.639, 15.128]]}, "run_times": ["melt and quench of 2 cells with the learned potential PET-MAD, 64 runs (165 atoms): 2,082 to 5,912 s each on 4 vCPUs (AMD EPYC, Intel Xeon).", "r²SCAN relaxation, 128 runs (165 atoms): 123 to 1,053 s each on 16 vCPUs (AMD EPYC, Intel Xeon).", "HSE06 single point, 4 runs (165 atoms): 531 to 640 s each on 16 vCPUs (AMD EPYC, Intel Xeon)."]}